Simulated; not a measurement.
{"formula": "CaV2O6", "space_group": "C2/m", "property": "band gap", "method": {"name": "HSE06, without phonons or spin–orbit coupling, but for the values that name the coupling", "program": "dft"}, "notes": ["Coordinates of k are in the reciprocal axes of the conventional cell.", "The remaining notes are on the crystal's structure and ground state.", "A crystal with this formula and space group has been made, but this one began from another, predicted structure, and needn't have the same arrangement of atoms."], "caution": "The crystal's structure or ground state is in some doubt; see the notes after the results.", "structure": {"cell": {"a": 10.111, "b": 3.636, "c": 7.131, "beta": 103.51}, "sites": [["Ca", "2a", 0, 0, 0], ["V", "4i", 0.2362, 0, 0.6712], ["O", "4i", 0.0901, 0, 0.7282], ["O", "4i", 0.246, 0, 0.3964], ["O", "4i", 0.36, 0, 0.874]], "relaxed_in": "r²SCAN", "starting_structure": "a calculated one from the Alexandria database"}, "values": {"band_gap_eV": 4.51, "gap_type": "indirect, but nearly direct", "valence_top_at": "zone-boundary point k = (1, 0, 0)", "conduction_bottom_at": "zone-boundary point k = (0.5, 0.5, 0)", "least_direct_gap_eV": 4.53, "least_direct_gap_at": "zone-boundary point k = (1, 0, 0)", "band_gap_with_spin_orbit_eV": 4.51}, "ground_state": {"method": "r²SCAN", "program": "dft", "energy_above_hull_meV_per_atom": 0, "band_gap_eV": 3.2, "magnetic_order": "none"}, "notes_on_the_results": {"notes": ["Spin–orbit coupling doesn't change the gap in r²SCAN on this structure, and so is taken not to change HSE06's.", "The remaining notes are on the crystal's structure and ground state.", "Only estimates put some other structures of this formula higher, so one may still be lower. They rest partly on stored DFT results in the DFT code's r²SCAN and the DFT code's r²SCAN+rVV10, shifted by a fit to the scale of the DFT code's r²SCAN, and partly on a structure that a learned potential relaxed, and DFT didn't."], "on_the_method": {"known_error": "In our tests on 35 oxides of early transition metals to which it gave over 4 eV, HSE06's gap was always wider than the measured one, mostly an edge of absorption, by 1.0 eV on average."}}, "run_times": {"this_property": ["HSE06 single point with band energies (9 atoms, 50 k-points, bands at 6 k-points): 8 s on 16 vCPUs (Intel Xeon).", "r²SCAN+SOC single point with band energies (9 atoms, 100 k-points, with a search for the band edges over many further k-points): 9 s on 16 vCPUs (AMD EPYC).", "Together these used 4.5 vCPU-minutes.", "Of these, the runs added for a study of the band edges with spin–orbit coupling (methods run: r²SCAN+SOC) used 2.4 vCPU-minutes.", "A calculation may also rest on runs that weren't added for it."]}}